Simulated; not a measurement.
{"formula": "BaCO3", "space_group": "R3m", "property": "infrared spectrum", "method": {"name": "r²SCAN, from the harmonic vibrations at Γ and the Born charges", "program": "dft", "known_error": "In our tests of r²SCAN on 200 measured infrared and Raman lines of 41 crystals, half of the frequencies were within 1.6% and nine in ten within 7%, soft ones worst, but no intensity was compared with a measurement."}, "notes": ["By symmetry, the optical modes are 3A1 + 4E, seen in both Raman and infrared spectra; and A2, seen in neither.", "Only a few kinds of bond are examined in naming a mode's motion, so it may also stretch others.", "The lines are at their harmonic, transverse frequencies. Stability away from Γ wasn't calculated. Intensities are areas, averaged over directions and for a mole of the formula as it's written. A relative one has the largest as 100, and is null where symmetry forbids the line. Brackets give the direction of the field that is absorbed. Only the main shares of the kinetic energy are given.", "The remaining notes are on the crystal's structure and ground state.", "A real form can lie above another if it is made at high pressure or temperature. DFT can also misrank two forms, as r²SCAN puts rutile above anatase, and hcp Co above bcc.", "The gap in r²SCAN is typically 20 to 30% too narrow, by our tests."], "structure": {"cell": {"a": 5.359, "c": 9.034}, "sites": [["Ba", "3a", 0, 0, 0], ["C", "3a", 0, 0, 0.4413], ["O", "9b", 0.1388, 0.8612, 0.4384]], "relaxed_in": "r²SCAN", "starting_structure": "a calculated one from the Materials Project"}, "values": {"infrared_active_lines": 7, "strongest_line_cm-1": 1412, "its_intensity_km_per_mol": 2855, "total_intensity_km_per_mol": 3506, "highest_polar_longitudinal_frequency_cm-1": 1525, "lines": [{"frequency_cm-1": 151, "symmetry": "A1 (∥ c)", "relative_intensity": 5, "raman_active": true, "kinetic_energy": "O 56%, Ba 30%", "motion": "shifts CO₃ groups"}, {"frequency_cm-1": 162, "symmetry": "E (⊥ c)", "relative_intensity": 12, "raman_active": true, "kinetic_energy": "O 62%, Ba 27%", "motion": "shifts CO₃ groups"}, {"frequency_cm-1": 172, "symmetry": "A2", "relative_intensity": null, "raman_active": false, "kinetic_energy": "O 100%", "motion": "turns CO₃ groups"}, {"frequency_cm-1": 199, "symmetry": "E (⊥ c)", "relative_intensity": 3, "raman_active": true, "kinetic_energy": "O 95%", "motion": "turns CO₃ groups"}, {"frequency_cm-1": 692, "symmetry": "E (⊥ c)", "relative_intensity": 2, "raman_active": true, "kinetic_energy": "O 92%", "motion": "bends CO₃ groups"}, {"frequency_cm-1": 860, "symmetry": "A1 (∥ c)", "relative_intensity": 1, "raman_active": true, "kinetic_energy": "C 80%, O 20%", "motion": "bends CO₃ groups"}, {"frequency_cm-1": 1076, "symmetry": "A1 (∥ c)", "relative_intensity": 0, "raman_active": true, "kinetic_energy": "O 100%", "motion": "stretches C–O symmetrically"}, {"frequency_cm-1": 1412, "symmetry": "E (⊥ c)", "relative_intensity": 100, "raman_active": true, "kinetic_energy": "C 74%, O 26%", "motion": "stretches C–O antisymmetrically"}]}, "ground_state": {"method": "r²SCAN", "program": "dft", "energy_above_hull_meV_per_atom": 21, "magnetic_order": "none"}, "notes_on_the_results": {"notes": ["The Born charges, as means over directions and each element's atoms, are 2.69 for Ba, 2.17 for C and −1.62 for O. A line's dipole needn't follow from the mean Born charges, since their principal values run from 0.14 to 3.18 for C and from −2.54 to −0.85 for O.", "The remaining notes are on the crystal's structure and ground state.", "The crystal lies 21 meV per atom above another structure of this formula, a measured one (COD 9013804) in space group Pnma."]}, "run_times": {"this_property": ["r²SCAN DFPT Γ-point phonons, permittivity and Born charges with their ground state (5 atoms, 175 k-points, further k-points of its own for the field's response): 23 s on 4 vCPUs (Intel Xeon)."]}}